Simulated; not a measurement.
{"formula": "K3EuF7", "space_group": "Cm", "property": "relaxed structure and formation energy", "method": {"name": "r²SCAN", "program": "dft", "known_error": "On oxides and halides in our tests, it missed measured formation enthalpies by 0.07 eV per atom and volumes by 1% on average. Its competing phases and elements may have used any of our builds. Put on one zero, their energies agreed within 0.13 meV per atom in nine of ten, but about one magnetic run in fifty ended in another state."}, "notes": ["A learned potential took the relaxation's first steps, and DFT finished it. No distortion of lower symmetry was looked for, except any that an order of spins or orbitals brings, so the crystal may be unstable against one.", "The hull is built from a list of measured and predicted phases of these elements, in the same method. Most of those were relaxed by a learned potential and then loosely by DFT, which in a few left the potential's cell as it was.", "A label such as K1 counts that element's sites, in the structure's order.", "The formation energy is relative to bcc K, distorted bcc Eu (antiferromagnetic in r²SCAN) and F₂ molecules.", "Our list of phases has no other structure of this formula, so none was compared.", "r²SCAN puts Eu's filled 4f levels too high, which narrows the gap of a compound of divalent Eu or closes it, and its volume can be 5% too small. It also binds trivalent Eu too weakly, by about 0.6 eV for each Eu atom beyond its usual error, in our test against measurement.", "Beside the open 4f shell of trivalent Ce, Eu or Yb, the gap in r²SCAN usually opens at the 4f levels, and was 4 to 8 times too narrow in our tests on five oxides.", "r²SCAN can choose the wrong magnetic order, or give one to a crystal that really has none."], "caution": "Some of these results are doubtful; see the notes after them.", "structure": {"cell": {"a": 8.701, "b": 8.171, "c": 7.1, "beta": 125.4}, "sites": [["K", "2a", 0, 0, 0], ["K", "4b", -0.0012, 0.2661, 0.521], ["Eu", "2a", 0.4561, 0, 0.9872], ["F", "2a", 0.1362, 0, 0.7584], ["F", "2a", 0.3626, 0, 0.2225], ["F", "2a", 0.6452, 0, 0.8752], ["F", "4b", 0.1223, 0.3081, 0.2377], ["F", "4b", 0.3629, 0.2167, 0.7669]], "relaxed_in": "r²SCAN", "before_relaxation": {"source": "a calculated one from the Alexandria database", "space_group": "Cm", "cell": {"a": 8.796, "b": 8.397, "c": 7.167, "beta": 124.83}, "sites": [["K", "2a", 0, 0, 0], ["K", "4b", 0.0008, 0.2666, 0.5219], ["Eu", "2a", 0.4628, 0, 0.9941], ["F", "2a", 0.1357, 0, 0.7498], ["F", "2a", 0.3609, 0, 0.2211], ["F", "2a", 0.6411, 0, 0.8637], ["F", "4b", 0.1292, 0.3056, 0.2419], ["F", "4b", 0.3653, 0.2207, 0.7738]]}}, "values": {"formation_energy_eV_per_atom": -3.103, "energy_above_hull_meV_per_atom": 15, "cohesive_energy_eV_per_atom": 4.09, "band_gap_eV": 0.34, "gap_is_direct": false, "least_direct_gap_eV": 0.4, "density_g_per_cm3": 3.25, "volume_Å3_per_atom": 18.7, "magnetic_order": "ferromagnetic", "kind_of_order_is_decided_in_this_method": true, "net_moment_μB_per_formula_unit": 5.0, "dimensions_of_bonding": 3, "is_polar": true, "nearest_neighbours_Å": {"Eu–F": 2.18, "K–F": 2.58}, "neighbours": {"K1": "7 F at 2.58 to 2.87 Å", "K2": "7 F at 2.58 to 2.81 Å", "Eu": "7 F at 2.18 to 2.27 Å", "F1, F2, F3, F4 and F5": "1 Eu at 2.18 to 2.27 Å and 3 K at 2.58 to 2.87 Å"}, "shortest_distances_of_other_pairs_Å": {"K–K": 3.82}, "lowest_mixture_of_other_formulas": [{"formula": "K2EuF5", "space_group": "Pnma", "share_of_atoms": 0.727, "formation_energy_eV_per_atom": -3.519, "structure_is_from": "the Materials Project"}, {"formula": "KF2", "space_group": "I4/mmm", "share_of_atoms": 0.273, "formation_energy_eV_per_atom": -2.048, "structure_is_from": "our own calculations"}], "energy_above_that_mixture_meV_per_atom": 15}, "notes_on_the_results": {"notes": ["Its Eu has a moment of about 6 μB, which marks it as trivalent, or nearly so. The real trivalent ion has no moment in its ground state, since its orbital moment, which is left out here, cancels its spin. r²SCAN also puts its one empty majority-spin 4f level at or just above the Fermi level, which closes any real gap or makes it far too narrow.", "The band gap is indirect, from the zone-boundary point k = (0, 0, 0.5) to the zone-boundary point k = (0, 1, 0). Both edges of the gap belong to the majority spin. The least direct gap within one spin lies at the zone-boundary point k = (0.5, 0.5, −0.5). Here k is in the reciprocal axes of the conventional cell."]}, "run_times": {"relaxation_and_ground_state": ["The learned potential PET-OMat, first guess at the structure, which DFT may not use (11 atoms): 17 s on 4 vCPUs (AMD EPYC).", "r²SCAN single point, 5 runs (11 atoms, spin-polarised): from 28 s to 52 s (both of those: 96 k-points, light settings) on 4 vCPUs (Intel Xeon), summing to 3.3 min.", "r²SCAN single point, 8 runs (spin-polarised): from 15 s (22 atoms, 50 k-points, light settings) to 30 s (22 atoms, 100 k-points) on 16 vCPUs (Intel Xeon), summing to 3.1 min.", "r²SCAN relaxation (11 atoms, 100 k-points, spin-polarised, 6 steps): 20 s on 16 vCPUs (Intel Xeon).", "r²SCAN single point with band energies, 2 runs (11 atoms, 200 k-points, spin-polarised): 28 s (bands at 32 k-points) and 45 s (bands at 182 k-points) on 16 vCPUs (Intel Xeon).", "Together these used 89 vCPU-minutes."]}}